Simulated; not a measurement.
{"property": "formation energy and charge levels of a defect in a 2D semiconductor or insulator", "host": "monolayer InSe (GaSe type)", "formula": "InSe", "defect": "an interstitial of Fe inside the layer", "symbol": "Fe_i", "series": ["Interstitials in monolayer InSe, with what is put in changing", "Monolayers with Fe as an interstitial, with the host changing"], "method": "Plane-wave PAW DFT in our DFT code, on a free-standing monolayer that repeats only in its plane, with no symmetry and no vibrations. r²SCAN+rVV10 made 131 rough relaxations in a cell of 36 sites at one k-point, from different sites, remade bonds, random moves and net spins, and from the lowest neutral shapes among 120 relaxations in the learned potential PET-MAD and in another. r²SCAN+rVV10 relaxed the lowest few at each charge in the main cell of 144 sites at Γ, and HSE06, which has no dispersion here, relaxed the lowest few of those, and each charge's shape at the next. r²SCAN+rVV10 also tried HSE06's lowest. rev-vdW-DF2 relaxed only r²SCAN+rVV10's lowest, or failing that HSE06's. Each of these three functionals has its own lattice, which is held. Forces were brought under 0.025 eV/Å. The charges from −2 to +2 were tried. The screened hybrid is a single point on HSE06's structure. It is r²SCAN with a share of exact exchange that follows the sheet's calculated screening, from 14% at short range to 100% at long range. Spin–orbit coupling is only in the values that name it, which are single points with any moment along the normal. Each listed charge's lowest state in the main cell was tested by our DFT code's search for lower electronic states. A charged cell is corrected to a lone defect by our own form of the dielectric-slab correction (after Komsa and others, Phys. Rev. X 4, 031044), with r²SCAN+rVV10's static polarisabilities and the far atoms' potentials.", "lab_check_and_known_error": "This kind missed its lab check for levels, sites and ionisation energies, and passed it for the type of doping. The levels were measured by tunnelling in Mo and W dichalcogenides on substrates, while these sheets are free, and are themselves uncertain by 0.1 to 0.35 eV. With spin–orbit shifts added, HSE06's one-electron levels missed 21 measured depths by 0.30 eV on average (14% of the gap, against a mark of 10%), mostly by being shallower, and ordered 87% of clearly different pairs rightly. Its charge transition levels missed 12 by 0.29 eV (15%), the screened hybrid's by 0.27 (14%), and both ordered only 55% rightly. HSE06 had the measured type of doping in 24 of 26 cases, and the site, shape or spin in 10 of 14, some of them measured on thicker crystals, and two hosts' ionisation energies missed by 3% on average. Before doubtful measurements were set aside those were 25 of 29, 10 of 15 and, for three hosts, 6%. No formation energy was checked against a measurement. In r²SCAN+rVV10, and mostly in Mo and W dichalcogenides, a cell about twice as large moved formation energies and levels by 0.02 eV on average (under 1% of the mean energy or gap), though a shallow carrier's can move by 0.2. In that functional VASP repeated 49 formation energies to 0.02 eV on average (0.7% of their mean size), and 99 levels to under 0.01 eV (0.3% of the gap). In 59 cases from across this kind, a search with three times the starts found an HSE06 state that was over 0.1 eV lower (4% of a typical gap) at 10 of 195 charges, by up to 0.85 eV, though at none in a Mo or W dichalcogenide.", "definitions": "A defect counts as named while its guests stay near their sites and no other atom leaves its own by most of a bond. Other defects of the same atoms, such as swaps, weren't searched in full. Charge transition levels are thermodynamic, between the lowest shapes and spins found at each charge, and include the weakly screened energy of charging a sheet in vacuum. Of the band gaps, only the screened hybrid's and G₀W₀'s have that energy too, so a level just beyond another method's edge (a negative depth) can be inside a free sheet's gap. The screened hybrid's depths can be a few tenths of an eV too large, as its gap is mostly wider than G₀W₀'s and lacks spin–orbit coupling. A substrate or a dielectric would narrow the gap, and make donors and acceptors shallower. A carrier spreads over the cell if its mean weight on the outer half of the atoms is over 60% of that on all. A charge that is only such a carrier isn't counted, and a method that doesn't hold a charge has no value for its levels. A defect that is positive at mid-gap acts as a donor, and one that is negative as an acceptor, while a neutral one may still be a deep trap. There two charges are given where a level lies within 0.1 eV, and a neutral defect's spread carrier counts as given up. The screening length is 2π times the in-plane polarisability. One-electron levels are Kohn–Sham eigenvalues above that method's valence band, aligned by the far atoms with no charge correction. They're among the ten bands on either side of the last filled one, less those that spread over the cell. Without spin or spin–orbit coupling each holds two electrons. HSE06's solid reservoirs have r²SCAN+rVV10's cells, which are scaled to its own minimum unless they hold layers, chains or molecules. In a limit that is rich in one of the host's elements, the monolayer sets the other's, and no further compound is considered. A method in which the monolayer is unstable against its elements has no such limits. Heights count from the bent sheet, and nearest atoms are in Å from the defect's middle, with z along the normal. Moments are Hirshfeld's. A small v is a vacancy.", "notes": ["The functionals differ over magnetic metals, and HSE06 suits them least, so formation energies from metallic Fe are less sure, though the levels don't rest on that. In HSE06, r²SCAN+rVV10 and rev-vdW-DF2 that metal has 2.9, 2.6 and 2.1 μB, and a cohesion of 3.3, 4.9 and 5.0 eV an atom.", "In HSE06 and r²SCAN+rVV10 neutral Fe_i is metastable, since the same atoms are lower as another defect, which is described at the end. No barrier between them was calculated, and no other neutral value is of that form.", "At the charge -2, HSE06 didn't hold a further electron at the defect.", "This interstitial is highly metastable, and pushes one of the host's atoms off its site at only some charges. Each form is the lowest that stayed inside the sheet, so its levels and its stable and mid-gap charges may join different centres, and depend on which forms count.", "In the screened hybrid the charge +2 is stable over less than 0.15 eV, which is within the method's error."], "host_values": {"lattice_constants_Å": {"HSE06": [4.039], "r²SCAN+rVV10": [4.007], "rev-vdW-DF2": [4.049]}, "bonds_in_HSE06_Å": {"In–Se": [2.65], "In–In": [2.8]}, "band_gap_eV": {"HSE06": 2.27, "screened hybrid": 3.18, "r²SCAN+rVV10": 2.07, "rev-vdW-DF2": 1.46, "r²SCAN+rVV10 with spin–orbit coupling": 2.05, "G₀W₀ from r²SCAN, on HSE06's structure": 3.02}, "valence_band_from_the_vacuum_eV": {"HSE06": -6.43, "screened hybrid": -6.95, "r²SCAN+rVV10": -6.27, "rev-vdW-DF2": -6.16, "r²SCAN+rVV10 with spin–orbit coupling": -6.24}, "static_screening_length_in_r²SCAN+rVV10_Å": 40.1, "carriers_trapped_by_the_perfect_sheet": {"about": "In the same cells and methods, the sheet with no defect was searched for a pair of holes or of electrons that traps itself, from joined atoms and broken bonds, and in HSE06 for a single carrier, from a few distortions. A positive depth means that they are lower trapped than in the band, and a negative one that the state is metastable. No barrier to trapping was calculated, and none of this was checked against a measurement.", "states": [{"carriers": "a hole", "structure_in_HSE06": "No bond is made or broken. The largest moment is 0.09 μB, on Se.", "transition": "(+1/0)", "above_the_valence_band_eV": {"HSE06": -0.24, "screened hybrid": 0.2}}, {"carriers": "two holes", "structure_in_HSE06": "One In lies 1.09 Å outwards from a site of In, with 3 Se at 2.52 Å. One In lies 1.09 Å outwards from a site of In, with 3 Se at 2.52 Å. Those two sites are 2.80 Å apart, one above the other.", "transition": "(+2/0)", "above_the_valence_band_eV": {"HSE06": -0.41, "screened hybrid": -0.05, "r²SCAN+rVV10": -0.74}}]}, "formation_energy_eV_per_formula_unit": {"HSE06": -1.29, "r²SCAN+rVV10": -1.2, "rev-vdW-DF2": -0.89}}, "formation_energy_when_neutral_eV": {"caution": "Some of these results are doubtful; see the notes after them.", "from bcc Fe": {"HSE06": 2.11, "r²SCAN+rVV10": 2.27, "rev-vdW-DF2": 2.24}, "notes_on_the_results": {"caution": ["At the charge 0 the same atoms were 1.3 eV lower as another defect, in HSE06, which isn't counted."]}}, "energy_released_as_the_free_neutral_atom_joins_the_sheet_eV": {"HSE06": 1.23, "r²SCAN+rVV10": 2.61, "rev-vdW-DF2": 2.79}, "charge_with_the_Fermi_level_at_mid_gap": {"HSE06": "+1", "screened hybrid": "+1", "r²SCAN+rVV10": "+1 or 0", "rev-vdW-DF2": "+1 or 0"}, "charges_stable_within_the_gap": {"HSE06": [1, 0], "screened hybrid": [2, 1, 0, -1]}, "charge_transition_levels": [{"transition": "(+2/+1)", "caution": "Some of these results are doubtful; see the notes after them.", "from_the_vacuum_eV": {"HSE06": -6.46, "screened hybrid": -6.58, "r²SCAN+rVV10": -6.6, "rev-vdW-DF2": -6.66, "r²SCAN+rVV10 with spin–orbit coupling": -6.6}, "above_the_valence_band_eV": {"HSE06": -0.03, "screened hybrid": 0.37, "r²SCAN+rVV10": -0.33, "rev-vdW-DF2": -0.51, "r²SCAN+rVV10 with spin–orbit coupling": -0.36}, "below_the_conduction_band_eV": {"HSE06": 2.3, "screened hybrid": 2.81, "r²SCAN+rVV10": 2.41, "rev-vdW-DF2": 1.97, "r²SCAN+rVV10 with spin–orbit coupling": 2.41}, "notes_on_the_results": {"caution": ["In the screened hybrid the perfect sheet's own level for trapped holes is deeper than this one or within 0.2 eV of it, so in this step the defect holds them little better, if at all."]}}, {"transition": "(+1/0)", "caution": "Some of these results are doubtful; see the notes after them.", "from_the_vacuum_eV": {"HSE06": -4.73, "screened hybrid": -4.87, "r²SCAN+rVV10": -5.22, "rev-vdW-DF2": -5.49, "r²SCAN+rVV10 with spin–orbit coupling": -5.22}, "above_the_valence_band_eV": {"HSE06": 1.71, "screened hybrid": 2.07, "r²SCAN+rVV10": 1.05, "rev-vdW-DF2": 0.67, "r²SCAN+rVV10 with spin–orbit coupling": 1.02}, "below_the_conduction_band_eV": {"HSE06": 0.56, "screened hybrid": 1.11, "r²SCAN+rVV10": 1.02, "rev-vdW-DF2": 0.8, "r²SCAN+rVV10 with spin–orbit coupling": 1.02}, "notes_on_the_results": {"caution": ["At the charge 0 the same atoms were 1.3 eV lower as another defect, in HSE06, which isn't counted."]}}, {"transition": "(0/-1)", "caution": "Some of these results are doubtful; see the notes after them.", "from_the_vacuum_eV": {"HSE06": -3.98, "screened hybrid": -3.95, "r²SCAN+rVV10": -3.61, "rev-vdW-DF2": -3.7, "r²SCAN+rVV10 with spin–orbit coupling": -3.61}, "above_the_valence_band_eV": {"HSE06": 2.45, "screened hybrid": 3.0, "r²SCAN+rVV10": 2.66, "rev-vdW-DF2": 2.46, "r²SCAN+rVV10 with spin–orbit coupling": 2.63}, "below_the_conduction_band_eV": {"HSE06": -0.18, "screened hybrid": 0.18, "r²SCAN+rVV10": -0.58, "rev-vdW-DF2": -1.0, "r²SCAN+rVV10 with spin–orbit coupling": -0.59}, "notes_on_the_results": {"caution": ["At the charge -1 the carrier is lower when spread over the cell in r²SCAN+rVV10, where a higher state that holds it is counted. At the charge 0 the same atoms were 1.3 eV lower as another defect, in HSE06, which isn't counted. At the charge -1 the same atoms were 0.5 eV lower as another defect, in r²SCAN+rVV10, which isn't counted."]}}], "agreement_of_the_methods": "HSE06, r²SCAN+rVV10 and rev-vdW-DF2 agree on the sign of the formation energy from the elements, and span 0.16 eV, or 7% of the largest. HSE06, screened hybrid, r²SCAN+rVV10 and rev-vdW-DF2 agree on its charge at mid-gap, though a level lies close to there. From the vacuum, the 4 functionals' (+2/+1) levels span 0.20 eV, or 9% of HSE06's gap. From the vacuum, the 4 functionals' (+1/0) levels span 0.76 eV, or 34% of HSE06's gap. From the vacuum, the 4 functionals' (0/-1) levels span 0.37 eV, or 16% of HSE06's gap.", "states": [{"charge": 2, "method": "HSE06", "net_spin_μB": 4, "structure": "One Fe lies in the sheet's middle plane, in line with a site of Se along the normal, with 2 Se at 2.40 Å and 6 In at 2.96 (×4) and 3.00 (×2) Å.", "largest_moments_μB": ["Fe 3.33", "Se 0.10", "Se 0.09"], "Bader_charges_e": ["Fe +0.65"], "one_electron_levels_in_the_gap_eV": {"HSE06": ["2.09: up, empty, 57% on Se, 43% on In", "1.11: down, empty, 42% on In, 32% on Fe, 26% on Se", "2.07 (×2): down, empty, 59% on Fe, 20% on In, 20% on Se", "2.10 (×2): down, empty, 40% on Se, 34% on Fe, 26% on In"], "r²SCAN+rVV10 with spin–orbit coupling": ["0.57: empty", "0.94: empty", "1.03: empty", "1.19: empty", "1.86 (×2): empty"]}, "charge_correction_eV": 2.72, "nearest_atoms": ["Fe 0.00 0.00 -0.01", "Se 0.02 0.01 2.39", "Se 0.02 0.01 -2.41", "In -2.25 1.27 -1.45", "In -2.25 1.27 1.43", "In -0.03 -2.59 -1.46", "In -0.03 -2.59 1.43", "In 2.28 1.32 -1.45", "In 2.28 1.32 1.43"]}, {"charge": 1, "method": "HSE06", "net_spin_μB": 3, "structure": "One Fe lies in the sheet's middle plane, in line with a site of Se along the normal, with 2 Se at 2.37 Å and 6 In at 2.98 (×5) and 2.99 Å.", "largest_moments_μB": ["Fe 2.96", "Se 0.09", "Se 0.09"], "Bader_charges_e": ["Fe +0.43"], "one_electron_levels_in_the_gap_eV": {"HSE06": ["0.07: up, filled, 53% on Se, 36% on In, 11% on Fe", "0.72: down, filled, 41% on In, 31% on Fe, 28% on Se"], "r²SCAN+rVV10 with spin–orbit coupling": ["0.14: filled", "0.28 (×2): filled", "1.71: empty", "1.85: empty"]}, "charge_correction_eV": 0.69, "nearest_atoms": ["Fe 0.00 0.00 0.00", "Se 0.00 0.00 2.37", "Se 0.00 0.00 -2.36", "In -0.01 -2.62 1.40", "In -0.01 -2.62 -1.40", "In -2.30 1.28 1.40", "In -2.30 1.28 -1.40", "In 2.30 1.30 1.40", "In 2.30 1.30 -1.40"], "next_states_found": [{"higher_by_eV": {"HSE06": 0.01}, "net_spin_μB": 3, "structure": "One Fe lies in the sheet's middle plane, with 2 Se at 2.51 Å and 6 In at 2.63 (×2) and 3.09 (×4) Å."}, {"higher_by_eV": {"HSE06": 0.04}, "net_spin_μB": 3, "structure": "One Fe lies 0.09 Å from the sheet's middle plane, in line with a site of Se along the normal, with 2 Se at 2.53 and 2.69 Å and 6 In at 2.81 (×3) and 2.88 (×3) Å."}]}, {"charge": 0, "method": "HSE06", "net_spin_μB": 2, "structure": "One Fe lies in the sheet's middle plane, in line with a site of Se along the normal, with 6 In at 2.66 (×4) and 2.68 (×2) Å.", "largest_moments_μB": ["Fe 2.32"], "Bader_charges_e": ["Fe -0.03"], "one_electron_levels_in_the_gap_eV": {"HSE06": ["0.02 (×2): up, filled, 66% on Se, 33% on In", "0.01: down, filled, 66% on Se, 33% on In", "0.64 (×2): down, filled, 62% on Fe, 22% on Se, 15% on In", "0.83: down, filled, 70% on Fe, 17% on In, 13% on Se"], "r²SCAN+rVV10 with spin–orbit coupling": ["0.01 (×2): filled", "0.14 (×2): filled", "0.57: filled", "0.67: filled", "0.98: filled"]}, "nearest_atoms": ["Fe 0.00 0.00 0.00", "In 1.93 1.02 1.53", "In 1.93 1.02 -1.53", "In -1.94 1.02 1.52", "In -1.94 1.02 -1.52", "In 0.00 -2.23 1.48", "In 0.00 -2.23 -1.48", "Se -0.01 -0.05 -3.05", "Se -0.01 -0.05 3.05"], "next_states_found": [{"higher_by_eV": {"HSE06": 0.04}, "net_spin_μB": 2, "structure": "One Fe lies 0.26 Å from the sheet's middle plane, in line with a site of Se along the normal, with 2 Se at 2.34 and 2.54 Å and 6 In at 2.76 (×3) and 3.04 (×3) Å."}, {"higher_by_eV": {"HSE06": 0.05}, "net_spin_μB": 2, "structure": "One Fe lies 0.46 Å from the sheet's middle plane, in line with a site of Se along the normal, with 1 Se at 2.48 Å and 6 In at 2.62 (×3) and 2.79 (×3) Å."}]}, {"charge": -1, "method": "HSE06", "net_spin_μB": 3, "structure": "One In lies 0.64 Å from the sheet's middle plane, in a hollow, with 1 Fe at 2.68 Å, 2 Se at 2.79 and 2.93 Å and 4 In at 2.88, 3.05, 3.08 and 3.21 Å. One Fe lies 1.02 Å sideways from a site of In, with 2 Se at 2.38 and 2.59 Å and 3 In at 2.68, 2.80 and 3.03 Å. From it, that site's other neighbours are 1 Se at 3.71 Å.", "largest_moments_μB": ["Fe 3.04", "Se 0.05"], "Bader_charges_e": ["In +0.32", "Fe +0.43"], "one_electron_levels_in_the_gap_eV": {"HSE06": ["0.02: up, filled, 65% on Se, 33% on In", "0.08: up, filled, 65% on Se, 34% on In", "0.20: up, filled, 65% on Se, 27% on In, 8% on Fe", "1.11: up, filled, 54% on In, 39% on Se, 7% on Fe", "0.04: down, filled, 66% on Se, 32% on In", "0.10: down, filled, 64% on Se, 33% on In", "0.48: down, filled, 57% on Fe, 28% on Se, 15% on In", "0.74: down, filled, 49% on Fe, 27% on In, 24% on Se", "1.46: down, filled, 42% on In, 32% on Fe, 26% on Se"], "r²SCAN+rVV10 with spin–orbit coupling": ["0.02 (×2): filled", "0.09 (×3): filled", "0.27: filled", "0.64: filled", "0.93: filled", "1.04: filled", "1.42: filled"]}, "charge_correction_eV": 0.67, "nearest_atoms": ["In -1.27 0.26 0.69", "Fe 1.27 -0.26 1.36", "Se 2.50 -1.67 2.84", "Se 0.33 1.82 2.58", "In 0.61 -0.51 -1.35", "Se -1.93 -1.57 2.69", "In 4.30 -0.41 1.36", "In -1.79 3.16 1.47", "In -4.11 -0.52 1.58", "In -3.76 -0.40 -1.23", "In 2.32 3.05 1.37", "In -1.73 3.08 -1.34", "Se -3.85 1.93 2.71", "Se -1.69 -1.55 -2.49", "In 2.29 -3.83 1.38", "Se 4.37 1.93 2.63", "Se 0.28 1.89 -2.61", "In -1.80 -3.86 1.46"]}], "lowest_neutral_shapes_of_the_search": [{"method": "r²SCAN+rVV10, roughly, in the small cell", "above_the_lowest_eV": 0.0, "net_spin_μB": 2, "structure": "One Fe lies in the sheet's middle plane, in line with a site of Se along the normal, with 6 In at 2.65 Å."}, {"method": "r²SCAN+rVV10, roughly, in the small cell", "above_the_lowest_eV": 0.16, "net_spin_μB": 2, "structure": "One Fe lies 0.50 Å from the sheet's middle plane, in line with a site of Se along the normal, with 1 Se at 2.43 Å and 6 In at 2.58 (×3) and 2.78 (×3) Å."}, {"method": "r²SCAN+rVV10, roughly, in the small cell", "above_the_lowest_eV": 0.23, "net_spin_μB": 2, "structure": "One Fe lies in the sheet's middle plane, in a hollow, with 2 Se at 2.45 Å and 6 In at 2.60 (×2) and 3.05 (×4) Å."}, {"method": "r²SCAN+rVV10, roughly, in the small cell", "above_the_lowest_eV": 0.66, "net_spin_μB": 4, "structure": "One Fe lies 0.20 Å from the sheet's middle plane, in line with a site of Se along the normal, with 1 Se at 2.52 Å and 6 In at 2.71, 2.74 (×3) and 2.75 (×2) Å."}], "the_same_neutral_atoms_as_another_defect": {"lower_by_eV": {"HSE06": 1.28, "r²SCAN+rVV10": 0.43}, "method": "HSE06", "net_spin_μB": 4, "structure": "One In lies 2.10 Å beyond the sheet's outer plane of atoms, in line with a site of In along the normal, with 3 Se at 3.11 (×2) and 3.13 Å and 1 Fe at 3.32 Å. One Fe lies on a site of In, with 3 Se at 2.51 and 2.53 (×2) Å and 1 In at 2.69 Å."}, "run_times": ["r²SCAN+rVV10 single point in our DFT code (36 atoms): 12 s on 4 vCPUs (AMD EPYC).", "r²SCAN+rVV10 rough relaxations of the search, up to eight in turn, in our DFT code, 25 runs (37 atoms): 60 to 3,532 s each on 4 vCPUs (AMD EPYC, Intel Xeon).", "relaxations with a learned potential, and not DFT (37 atoms): 11 s on one shared H100.", "relaxations with the learned potential PET-MAD, and not DFT (37 atoms): 85 s on 16 vCPUs (Intel Xeon).", "r²SCAN+rVV10 single point in our DFT code, 2 runs (144 atoms): 93 to 102 s each on 16 vCPUs (AMD EPYC).", "r²SCAN+rVV10 relaxation in our DFT code, in which at least one calculation stopped for want of memory, 19 runs (145 atoms): 114 to 720 s each on 16 vCPUs (AMD EPYC, AMD EPYC 9755, Intel Xeon).", "r²SCAN+rVV10 relaxation in our DFT code, 19 runs (145 atoms): 24 to 85 s each on one H100.", "HSE06 single point in our DFT code (144 atoms): 15 s on one H200.", "HSE06 relaxation in our DFT code, 14 runs (145 atoms): 29 to 111 s each on one H100.", "r²SCAN+rVV10 search for a lower electronic state in our DFT code, in which at least one calculation stopped for want of memory, 8 runs (145 atoms): 197 to 875 s each on 16 vCPUs (AMD EPYC, AMD EPYC 9755, Intel Xeon).", "r²SCAN+rVV10 search for a lower electronic state in our DFT code, 8 runs (145 atoms): 36 to 98 s each on one H100.", "HSE06 search for a lower electronic state in our DFT code, 7 runs (145 atoms): 109 to 319 s each on one H100.", "screened hybrid single point in our DFT code (144 atoms): 60 s on one H200.", "screened hybrid single point with a search for a lower electronic state in our DFT code, 4 runs (145 atoms): 388 to 705 s each on one H100.", "rev-vdW-DF2 single point in our DFT code (144 atoms): 48 s on 16 vCPUs (AMD EPYC).", "rev-vdW-DF2 relaxation with a search for a lower electronic state in our DFT code, 4 runs (145 atoms): 537 to 1,302 s each on 16 vCPUs (AMD EPYC, AMD EPYC 9755, Intel Xeon).", "r²SCAN+rVV10 spin–orbit single point in our DFT code (144 atoms): 19 s on one H200.", "r²SCAN+rVV10 spin–orbit single point with a search for a lower electronic state in our DFT code, 4 runs (145 atoms): 112 to 308 s each on one H100.", "r²SCAN+rVV10 single point in our DFT code, in which at least one calculation stopped for want of memory, 4 runs (145 atoms): 322 to 754 s each on 16 vCPUs (Intel Xeon).", "r²SCAN+rVV10 single point in our DFT code, 4 runs (145 atoms): 21 to 29 s each on one H100."]}